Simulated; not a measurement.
{"formula": "Cd2GeSiP4", "space_group": "I-4", "property": "point defect", "of": {"defect": "interstitial H"}, "method": {"name": "r²SCAN supercell at one k-point, searched from several starting structures in PBEsol, corrected for its size, and set against HSE06's band edges", "program": "VASP 6.6.1, with our DFT code for the band edges and the permittivity, and pydefect 0.10.1 for the correction", "known_error": "Hydrogen's levels were 0.07 eV from measured ones on average in eight semiconductors; formation energies were 0.5 eV off for Schottky and Frenkel pairs, nearly all in halides, and a like calculation of neutral oxygen vacancies was 0.8 eV off."}, "notes": ["Charges from +1 to −1 were calculated, in a supercell of 48 atoms whose images lie 10.5 Å apart. There, at one mean-value k-point, away from Γ, VASP relaxed ten defect structures with PBEsol, and then, with r²SCAN, the best at each charge that the defect held. A relaxation stops, often at its first step in the second functional, once it is predicted to gain under 4 meV more in the first or 8 meV in the second, and that gain is counted. One that runs out of steps may have up to 50 meV left. The size correction (after Kumagai and Oba) uses a static permittivity of 12.5 to 12.8 by axis.", "H₂ is taken as no richer than at 1000 K and 1 bar, and all else is at 0 K.", "Only its likeliest places were calculated, so a lower one may have been missed. Only the nearest neighbours are listed, so longer bonds may be left out.", "The remaining notes are on the crystal's structure and ground state.", "The gap in r²SCAN is typically 20 to 30% too narrow, by our tests."], "structure": {"cell": {"a": 5.728, "c": 10.65}, "sites": [["Cd", "2a", 0, 0, 0], ["Cd", "2c", 0, 0.5, 0.25], ["Ge", "2b", 0, 0, 0.5], ["Si", "2d", 0, 0.5, 0.75], ["P", "8g", 0.2101, 0.2561, 0.628]], "relaxed_in": "r²SCAN", "starting_structure": "a calculated one from the Open Quantum Materials Database"}, "values": {"host_band_gap_eV": 2.08, "stable_charges": [1, -1], "transition_levels": [{"charges": "+1/-1", "above_valence_band_eV": 1.33, "below_conduction_band_eV": 0.76}], "formation_energy_with_fermi_level_at_valence_band_top_eV": {"+1": 0.54, "-1": 3.19}, "formation_energy_with_fermi_level_in_mid_gap_eV": 1.58, "growth_for_these_energies": {"favours_the_defect": "most", "chemical_potentials_from_elements_at_0_K_eV": {"H": -0.71}, "in_equilibrium_with": ["H₂ gas at 1000 K and 1 bar"]}}, "ground_state": {"method": "r²SCAN", "program": "our DFT code", "energy_above_hull_meV_per_atom": 0, "magnetic_order": "none"}, "notes_on_the_results": {"notes": ["Aligned by the mean electrostatic potential, HSE06's valence-band top lies 0.28 eV below r²SCAN's, and its conduction-band bottom 0.18 eV above r²SCAN's, whose gap is 1.63 eV with the supercell's settings. Unless it is said below, a deep level stays put while those edges move, so its depth changes by that edge's shift.", "The level (+1/−1) takes more than one electron at once (negative U), and there the charge 0 lies 0.73 eV higher by a hydrogen-like estimate.", "At a charge of +1, it has 1 P at 1.39 Å. At a charge of −1, it has 1 Si at 1.53 Å."]}, "run_times": {"this_property": ["Our DFT code, r²SCAN single point (8 atoms, 4×4×4 k-mesh): 10 s on 4 vCPUs (AMD EPYC).", "Our DFT code, HSE06 single point with band energies (8 atoms, 4×4×4 k-mesh, bands at 1 k-point): 28 s on 16 vCPUs (AMD EPYC).", "Our DFT code, r²SCAN single point with band energies (8 atoms, 5×5×5 k-mesh, bands at 4 k-points): 7 s on 4 vCPUs (AMD EPYC).", "Our DFT code, r²SCAN DFPT Γ-point phonons, permittivity and Born charges with their ground state (8 atoms, 5×5×5 k-mesh, further k-points of its own for the field's response): 30 s on 16 vCPUs (AMD EPYC).", "pydefect, finite-size charge corrections, 10 runs: 2 to 3 s each on 4 vCPUs, summing to 21 s.", "Its runs, timed or not, include those on the perfect crystal, and any on an element, but not those behind its hull of competing phases."]}}